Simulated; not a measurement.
{"formula": "BaSn3O4", "space_group": "P-62c", "property": "elastic stiffness", "method": {"name": "r²SCAN, from the stresses under strains of about 1% with the atoms relaxed, at 0 K", "program": "dft", "known_error": "In our tests of r²SCAN on semiconductors and insulators without moments, the bulk modulus was typically 6% from the measured one (167 crystals), and the shear modulus 4%, mostly too high (57)."}, "notes": ["The constants are the independent ones, in Voigt's notation, with x along a and y in the plane of a and b.", "The first three moduli are a polycrystal's, as Hill's means of Reuss's and Voigt's bounds, and they give the sound speeds and the Debye temperature. The hydrostatic bulk modulus is a single crystal's, in the limit of zero pressure. The minimum conductivity is Cahill's estimate of what vibrations alone would carry in the same solid fully disordered, at high temperature, and isn't the crystal's.", "An elastically stable crystal can still have unstable vibrations.", "The values leave out spin–orbit coupling.", "The remaining notes are on the crystal's structure and ground state.", "The gap in r²SCAN is typically 20 to 30% too narrow, by our tests."], "caution": "Some of these results are doubtful; see the notes after them.", "structure": {"cell": {"a": 7.706, "c": 6.069}, "sites": [["Ba", "2c", "1/3", "2/3", 0.25], ["Sn", "6h", 0.3464, 0.162, 0.25], ["O", "2d", "2/3", "1/3", 0.25], ["O", "6g", 0.3832, 0, 0]], "relaxed_in": "r²SCAN", "starting_structure": "a calculated one, made by putting other elements into a structure from the Materials Project or the Crystallography Open Database and relaxing it with the learned potential PET-OMat"}, "values": {"bulk_modulus_GPa": 40.2, "shear_modulus_GPa": 22.8, "young_modulus_GPa": 57.5, "poisson_ratio": 0.26, "elastically_stable": true, "elastic_constants_GPa": {"C11": 52.3, "C12": 30.8, "C13": 19.8, "C33": 135, "C44": 33.9}, "density_g_per_cm3": 5.93, "hydrostatic_bulk_modulus_GPa": 38.1, "bulk_modulus_bounds_GPa": [38.1, 42.3], "shear_modulus_bounds_GPa": [18.6, 27.0], "universal_anisotropy_index": 2.4, "bulk_over_shear_modulus": 1.76, "young_moduli_along_x_y_z_GPa": [33.6, 33.6, 126], "linear_compressibilities_along_x_y_z_per_TPa": [11.0, 11.0, 4.16], "longitudinal_sound_speed_km_per_s": 3.45, "transverse_sound_speed_km_per_s": 1.96, "mean_sound_speed_km_per_s": 2.18, "debye_temperature_K": 241, "minimum_lattice_thermal_conductivity_W_per_m_K": 0.57}, "ground_state": {"method": "r²SCAN", "program": "dft", "energy_above_hull_meV_per_atom": 33, "magnetic_order": "none"}, "notes_on_the_results": {"notes": ["The crystal is so anisotropic that its polycrystal's shear modulus, and what follows from that, is only a rough guide."]}, "run_times": {"this_property": ["r²SCAN relaxation in a fixed cell for the elastic constants, 5 runs (16 atoms, 80 k-points): from 20 s (2 steps) to 84 s (5 steps) on 4 vCPUs, summing to 4.6 min."]}}